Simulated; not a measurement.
{"formula": "BaNd2Ti3O10", "space_group": "Cmcm", "property": "effective masses", "method": {"name": "r²SCAN without spin–orbit coupling or phonons, as the bare bands' conductivity masses, averaged over each edge's carriers at 300 K", "program": "Our DFT code and BoltzTraP2 26.3.1", "known_error": "We have no test with 4f electrons in the core, and in our tests against HSE06 with spin–orbit coupling, r²SCAN's mean masses were 8% off for the electrons of 12 semiconductors and 13% off for the holes of nine, which were mostly too light."}, "notes": ["A carrier's mass is the harmonic mean over directions.", "The distance to the next band is the least at one k-point, among the states within 0.1 eV of the edge.", "Real 4f levels, which are left out, can lie within the gap, and then take the place of a band edge.", "Values are capped at 50 mₑ. A heavier mass is only rough, and the interpolation's noise can make it far too light.", "Coordinates of k are in the reciprocal axes of the conventional cell.", "The remaining notes are on the crystal's structure and ground state.", "A real form can lie above another if it is made at high pressure or temperature. DFT can also misrank two forms, as r²SCAN puts rutile above anatase, and hcp Co above bcc.", "Nd is calculated as trivalent, with its 4f electrons held in the core, so their moment and levels are left out. Its PAW file is pslibrary's, regenerated with an added f projector that was set by agreement with VASP.", "The gap in r²SCAN is usually too narrow, but the 4f levels that are left out, above all Pr's and Tb's, can really lie inside a wide gap, and make the real one narrower still."], "caution": "The crystal's structure or ground state is in some doubt; see the notes after the results.", "values": {"electron_mass_mₑ": 0.71, "electron_masses_by_direction_mₑ": {"along a": 0.44, "along c": 0.51, "along b": "over 50"}, "electron_density_of_states_mass_mₑ": 1.3, "effective_density_of_conduction_states_at_300_K_per_cm3": 3.5e+19, "conduction_bottom_at": "Γ", "distance_to_the_next_conduction_band_eV": 0.36, "hole_mass_mₑ": 1.8, "hole_masses_by_direction_mₑ": {"along a": 0.69, "along c": 5.2, "along b": "over 50"}, "hole_density_of_states_mass_mₑ": 3.2, "effective_density_of_valence_states_at_300_K_per_cm3": 1.4e+20, "valence_top_at": "zone-boundary point k = (0.5, 0.5, 0)", "distance_to_the_next_valence_band_eV": 0.04}, "structure": {"cell": {"a": 3.897, "b": 28.194, "c": 7.634}, "sites": [["Ba", "4c", 0, 0.2575, 0.25], ["Nd", "4c", 0, 0.4272, 0.25], ["Nd", "4c", 0, 0.5802, 0.25], ["Ti", "4a", 0, 0, 0], ["Ti", "8f", 0, 0.1463, 0.5052], ["O", "4b", 0, 0.5, 0], ["O", "4c", 0, 0.1464, 0.25], ["O", "4c", 0, 0.877, 0.25], ["O", "4c", 0, 0.9836, 0.25], ["O", "8f", 0, 0.0667, 0.0515], ["O", "8f", 0, 0.2074, 0.546], ["O", "8f", 0, 0.3688, 0.0076]], "relaxed_in": "r²SCAN", "starting_structure": "a calculated one from the Materials Project"}, "ground_state": {"method": "r²SCAN", "program": "our DFT code", "energy_above_hull_meV_per_atom": 9, "magnetic_order_without_4f_moments": "none"}, "notes_on_the_results": {"notes": ["Electrons, whose edge lies at Γ: 0.44 mₑ along a, 0.51 along c and 21000 along b, with a harmonic mean of 0.71. Their density-of-states mass, with all bands and valleys, is 1.25 mₑ. At the edge's own wavevector, the next band lies 0.40 eV higher. Among the states within 0.1 eV of the edge, that vertical distance falls to about 0.36 eV.", "Holes, whose edge lies at the zone-boundary point k = (0.5, 0.5, 0): 0.69 mₑ along a, 5.20 along c and over 1600 along b, with a harmonic mean of 1.82. Their density-of-states mass, with all bands and valleys, is 3.16 mₑ. At the edge's own wavevector, the next band lies 0.18 eV lower. Among the states within 0.1 eV of the edge, that vertical distance falls to about 0.04 eV.", "The remaining notes are on the crystal's structure and ground state.", "Another structure of this formula, one from the Materials Project in space group P2_1/m, lies 9 meV per atom below the crystal."]}, "run_times": {"this_property": ["Our DFT code, r²SCAN single point with band energies, 5 runs (32 atoms, 36 k-points): from 14 s (bands at 40 k-points) to 64 s (bands at 320 k-points) on 16 vCPUs (AMD EPYC), summing to 3.4 min.", "Our DFT code, r²SCAN single point with band energies (32 atoms, 36 k-points, bands at 1 k-point): 23 s on 4 vCPUs (AMD EPYC).", "BoltzTraP2, band interpolation and Boltzmann transport (32 atoms, 11 bands, 463 irreducible k-points): 5 s on 4 vCPUs (Intel Xeon).", "Together these used 57 vCPU-minutes."]}}